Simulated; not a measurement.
{"subject": "Diffusion of Ge in place of Cu, with one Cu vacancy, along the (211) twin boundary of CuAl2 (θ phase)", "series": ["Vacancies, alone or with a guest, diffusing along the (211) twin boundary of CuAl2 (θ phase), in which the moving element changes", "Diffusion of Ge in place of Cu, with one Cu vacancy, along grain boundaries of CuAl2 (θ phase), in which the boundary changes"], "method": "Plane-wave PAW r²SCAN, at a cutoff of 450 eV, with no spin–orbit coupling, zero-point energy, tunnelling or entropy. The periodic cell has 144 sites and one defect, 8.4 Å from its images. Its size is fixed, as are the atoms at its second boundary, 14.1 Å away. The perfect crystal's cell has 96 sites, and meshes that are about as dense. A learned potential proposed the defect's forms and the hops between them, some of several atoms at once, within about 4.5 Å of the boundary. An optimiser of ours then relaxed on r²SCAN's forces the forms that might be lowest, and the forms and saddles of the lowest routes, aiming at 0.03 eV/Å, on 5 k-points and with a Gaussian smearing of 0.25 eV. Those runs had no spin. It passed by those of the host's hops that the potential, corrected by the case's DFT results, put about 0.3 eV or more under their route's top. Hops in which atoms pass from site to site in a ring round the cell, or that take an antisite about half its width from the rest of the defect, were left out. Each relaxed hop was traced from end to end, in steps that move no atom by more than about 1 Å, so a short one may have no points but its ends and its top. No frequencies were calculated. Each energy is a single point on 27 k-points, with a search for lower electronic states, extrapolated from a smearing of 0.15 eV. There the program solves a few k-points and interpolates to the rest, and the search's trials take a coarser mesh. The other methods are such single points on r²SCAN's deciding structures, on 27 k-points, scaled to their own volume of CuAl2: PBEsol (360 eV, lengths × 1.0011) and RPBE (360 eV, lengths × 1.0199). Lengths, charges and moments are r²SCAN's. A route is a chain of hops that carries Ge on without end, at least partly along the named direction, and its migration barrier is its highest point over that defect's lowest form. A guest and its vacancy or extra atom travel together, within about half the cell's width, so routes on which they part are left out. Of the host's atoms only Cu was sent from site to site, so forms and routes with antisites weren't sought, though any that turned up count. They could raise or lower the barrier. Each migration barrier counts from the lowest state in its own cell, so where the boundary binds the mover it can have a higher one than the crystal and still carry more.", "known_errors": "In random cases without a gap, a second search, twice as hard and on another potential, changed the easiest direction's value by 0.03 eV on average (2% of the mean value), and by over 0.1 eV in 4 of 32, and the other direction's by 0.02 eV on average (1% of the mean value), and by over 0.1 eV in 3 of 32. In tests, mostly of metals' grain boundaries, a new search in a cell of about twice the area changed the easiest direction's value by 0.15 eV on average (8% of the mean value), and by over 0.1 eV in 7 of 12, and the other direction's by 0.13 eV on average (6% of the mean value), and by over 0.1 eV in 3 of 11. One ordered boundary or interface at 0 K isn't a real one, which is more disordered and has many routes. ", "lab_check": "Too few measurements could be compared to pass or fail our migration barriers in conducting compounds. The mean error of r²SCAN was 1.56 eV for 3 loosely measured activation energies of guests in films of TiN (205% of their size, with all of ours too high). Such measurements disagree widely, and a film may have open gaps between its grains.", "clean_boundary": {"method": "r²SCAN", "crystal": "θ phase", "disorientation_deg": 68.16, "energy_J_m2": 0.283, "excess_volume_A": -0.0, "work_of_separation_J_m2": 2.2, "roomiest_hole_radius_A": 2.11, "roomiest_hole_radius_in_the_bulk_A": 1.85, "repeat_in_coincidence_cells": 1, "found_by": "A search of 873 trials on interatomic potentials, ranked by the learned PET-MAD, varied the grains' slide, the boundary's number of atoms and its repeat, at the crystal's composition. r²SCAN relaxed the lowest candidates, and this is the lowest of those that ended soundly, or the simplest that ties with it."}, "doubts": ["At the boundary a lone Cu vacancy's lowest route passes through antisites in r²SCAN. Those weren't sought systematically beside the guest, so the guest's barrier may be too high, and its values don't compare with that vacancy's.", "Some of these results are doubtful; see the notes after them."], "in_the_perfect_crystal": [{"defect": "Ge in place of Cu, with one Cu vacancy", "searched": {"PET-MAD": {"starts": 111, "forms": 38, "paths": 111}, "r²SCAN": {"forms": 5, "paths": 4}}, "forms": [{"form": "A", "Ge": {"neighbours_A": {"Cu": [2.52], "Al": [2.59, 2.6, 2.6, 2.6, 2.77, 2.77, 2.78, 2.78]}, "next_atom_beyond_those_A": 4.01, "Voronoi_volume_A3": 15.6, "from_the_nearest_Cu_site_A": 0.23, "Bader_charge_e": -2.01}, "emptiest_Cu_site_before_it_was_emptied": {"neighbours_A": {"Cu": [2.4, 2.4], "Al": [2.56, 2.56, 2.56, 2.56, 2.56, 2.56, 2.56, 2.56]}, "next_atom_beyond_those_A": 4.24, "Voronoi_volume_A3": 12.1}, "nearest_atom_to_that_site_now_A": 2.17, "Ge_to_that_A": 2.17, "over_the_lowest_form_eV": {"r²SCAN": 0.0}}, {"form": "B", "Ge": {"neighbours_A": {"Cu": [2.46, 2.69], "Al": [2.62, 2.67, 2.72, 2.84, 2.99, 3.09, 3.12, 3.13, 3.16]}, "next_atom_beyond_those_A": 3.39, "Voronoi_volume_A3": 16.9, "from_the_nearest_Cu_site_A": 2.29, "Bader_charge_e": -1.01}, "antisites": ["Al on Cu, 4.9 Å from the empty site", "Ge on Al, 2.6 Å from the empty site"], "element_of_the_empty_site": "Cu", "emptiest_Cu_site_before_it_was_emptied": {"neighbours_A": {"Cu": [2.4, 2.4], "Al": [2.56, 2.56, 2.56, 2.56, 2.56, 2.56, 2.56, 2.56]}, "next_atom_beyond_those_A": 4.24, "Voronoi_volume_A3": 12.1}, "nearest_atom_to_that_site_now_A": 0.12, "Ge_to_that_A": 2.84, "host_atoms_well_off_their_sites": 1, "over_the_lowest_form_eV": {"r²SCAN": 0.17}}, {"form": "C", "Ge": {"neighbours_A": {"Cu": [2.39, 2.4], "Al": [2.67, 2.67, 2.68, 2.68, 2.7, 2.7, 2.7, 2.75]}, "next_atom_beyond_those_A": 4.2, "Voronoi_volume_A3": 13.8, "from_the_nearest_Cu_site_A": 0.04, "Bader_charge_e": -1.89}, "emptiest_Cu_site_before_it_was_emptied": {"neighbours_A": {"Cu": [2.4, 2.4], "Al": [2.56, 2.56, 2.56, 2.56, 2.56, 2.56, 2.56, 2.56]}, "next_atom_beyond_those_A": 4.24, "Voronoi_volume_A3": 12.1}, "nearest_atom_to_that_site_now_A": 2.31, "Ge_to_that_A": 4.84, "over_the_lowest_form_eV": {"r²SCAN": 0.3}}, {"form": "D", "Ge": {"neighbours_A": {"Cu": [2.39, 2.39], "Al": [2.68, 2.68, 2.69, 2.69, 2.69, 2.69, 2.7, 2.7]}, "next_atom_beyond_those_A": 4.23, "Voronoi_volume_A3": 13.7, "from_the_nearest_Cu_site_A": 0.0, "Bader_charge_e": -1.87}, "emptiest_Cu_site_before_it_was_emptied": {"neighbours_A": {"Cu": [2.4, 2.4], "Al": [2.56, 2.56, 2.56, 2.56, 2.56, 2.56, 2.56, 2.56]}, "next_atom_beyond_those_A": 4.24, "Voronoi_volume_A3": 12.1}, "nearest_atom_to_that_site_now_A": 2.36, "Ge_to_that_A": 4.24, "over_the_lowest_form_eV": {"r²SCAN": 0.32}}], "main_hops": [{"hop": 1, "between_forms": ["B", "C"], "atoms_that_move_A": [["Ge", 2.25], ["Al", 2.19]], "Ge_at_the_top": {"neighbours_A": {"Cu": [2.38, 2.77], "Al": [2.5, 2.55, 2.64, 2.64, 2.84]}, "next_atom_beyond_those_A": 3.11, "Voronoi_volume_A3": 16.0}, "top_over_its_two_ends_eV": {"r²SCAN": [0.82, 0.7]}, "top_over_the_lowest_form_eV": {"r²SCAN": 1.0}}, {"hop": 2, "between_forms": ["C", "D"], "atoms_that_move_A": [["Cu", 2.31]], "Cu_at_the_top": {"neighbours_A": {"Al": [2.39, 2.4, 2.41, 2.43]}, "next_atom_beyond_those_A": 3.01, "Voronoi_volume_A3": 15.5}, "top_over_its_two_ends_eV": {"r²SCAN": [0.91, 0.9]}, "top_over_the_lowest_form_eV": {"r²SCAN": 1.21}}], "lowest_route_in_any_direction": {"hops_in_a_repeat": 8, "repeat_A": 4.8, "highest_hop": 2, "migration_barrier_eV": {"r²SCAN": 1.21, "PBEsol": 1.13, "RPBE": 1.0}}}], "at_the_boundary": [{"defect": "Ge in place of Cu, with one Cu vacancy", "searched": {"PET-MAD": {"starts": 542, "forms": 395, "paths": 599}, "r²SCAN": {"forms": 34, "paths": 24, "further_tops_looked_at": 7}}, "forms": [{"form": "A", "Ge": {"height_A": 0.82, "neighbours_A": {"Cu": [2.49, 2.61], "Al": [2.59, 2.61, 2.63, 2.76, 2.81, 2.84, 3.11, 3.17, 3.27]}, "next_atom_beyond_those_A": 3.74, "Voronoi_volume_A3": 16.5, "from_the_nearest_Cu_site_A": 0.36, "Bader_charge_e": -1.44}, "emptiest_Cu_site_before_it_was_emptied": {"height_A": 1.82, "neighbours_A": {"Cu": [2.38, 2.46], "Al": [2.49, 2.52, 2.55, 2.57, 2.57, 2.61, 2.62, 2.71]}, "next_atom_beyond_those_A": 3.57, "Voronoi_volume_A3": 12.7}, "nearest_atom_to_that_site_now_A": 2.05, "Ge_to_that_A": 2.05, "over_the_lowest_form_eV": {"r²SCAN": 0.0}}, {"form": "B", "Ge": {"height_A": 1.61, "neighbours_A": {"Cu": [2.52, 2.73], "Al": [2.57, 2.57, 2.67, 2.79, 2.88, 2.91, 3.07, 3.16, 3.17]}, "next_atom_beyond_those_A": 3.26, "Voronoi_volume_A3": 16.0, "from_the_nearest_Cu_site_A": 2.45, "Bader_charge_e": -1.41}, "antisites": ["Al on Cu, 2.4 Å from the empty site", "Ge on Al, 2.6 Å from the empty site"], "element_of_the_empty_site": "Cu", "emptiest_Cu_site_before_it_was_emptied": {"height_A": 1.82, "neighbours_A": {"Cu": [2.38, 2.46], "Al": [2.49, 2.52, 2.55, 2.57, 2.57, 2.61, 2.62, 2.71]}, "next_atom_beyond_those_A": 3.57, "Voronoi_volume_A3": 12.7}, "nearest_atom_to_that_site_now_A": 2.17, "Ge_to_that_A": 2.64, "host_atoms_well_off_their_sites": 1, "over_the_lowest_form_eV": {"r²SCAN": 0.01}}, {"form": "C", "Ge": {"height_A": 1.72, "neighbours_A": {"Cu": [2.49, 3.12], "Al": [2.61, 2.67, 2.72, 2.73, 2.78, 2.86, 3.0, 3.08]}, "next_atom_beyond_those_A": 3.39, "Voronoi_volume_A3": 16.7, "from_the_nearest_Cu_site_A": 2.28}, "antisites": ["Al on Cu, 4.2 Å from the empty site", "Ge on Al, 2.6 Å from the empty site"], "element_of_the_empty_site": "Cu", "emptiest_Cu_site_before_it_was_emptied": {"height_A": 0.71, "neighbours_A": {"Cu": [2.38, 2.42, 2.47], "Al": [2.54, 2.55, 2.56, 2.57, 2.64, 2.67, 2.78]}, "next_atom_beyond_those_A": 3.09, "Voronoi_volume_A3": 12.7}, "nearest_atom_to_that_site_now_A": 0.1, "Ge_to_that_A": 2.66, "host_atoms_well_off_their_sites": 1, "over_the_lowest_form_eV": {"r²SCAN": 0.04}}, {"form": "D", "Ge": {"height_A": 1.59, "neighbours_A": {"Cu": [2.46, 2.89], "Al": [2.62, 2.68, 2.77, 2.81, 2.89, 2.96, 2.99, 3.05]}, "next_atom_beyond_those_A": 3.21, "Voronoi_volume_A3": 16.9, "from_the_nearest_Cu_site_A": 2.48, "Bader_charge_e": -1.14}, "antisites": ["Al on Cu, 4.9 Å from the empty site", "Ge on Al, 2.6 Å from the empty site"], "element_of_the_empty_site": "Cu", "emptiest_Cu_site_before_it_was_emptied": {"height_A": 0.71, "neighbours_A": {"Cu": [2.38, 2.42, 2.47], "Al": [2.54, 2.55, 2.56, 2.57, 2.64, 2.67, 2.78]}, "next_atom_beyond_those_A": 3.09, "Voronoi_volume_A3": 12.7}, "nearest_atom_to_that_site_now_A": 0.15, "Ge_to_that_A": 2.55, "host_atoms_well_off_their_sites": 1, "over_the_lowest_form_eV": {"r²SCAN": 0.25}}, {"form": "E", "Ge": {"height_A": 0.75, "neighbours_A": {"Cu": [2.37, 2.43, 2.45], "Al": [2.61, 2.68, 2.73, 2.73, 2.74, 2.89, 2.99]}, "next_atom_beyond_those_A": 3.17, "Voronoi_volume_A3": 14.0, "from_the_nearest_Cu_site_A": 0.12, "Bader_charge_e": -1.36}, "emptiest_Cu_site_before_it_was_emptied": {"height_A": 0.71, "neighbours_A": {"Cu": [2.38, 2.42, 2.47], "Al": [2.54, 2.55, 2.56, 2.57, 2.64, 2.67, 2.78]}, "next_atom_beyond_those_A": 3.09, "Voronoi_volume_A3": 12.7}, "nearest_atom_to_that_site_now_A": 2.28, "Ge_to_that_A": 4.77, "over_the_lowest_form_eV": {"r²SCAN": 0.46}}, {"form": "F", "Ge": {"height_A": 0.8, "neighbours_A": {"Cu": [2.47, 2.6], "Al": [2.56, 2.6, 2.65, 2.72, 2.84, 2.86, 3.03, 3.16, 3.23]}, "next_atom_beyond_those_A": 3.79, "Voronoi_volume_A3": 16.3, "from_the_nearest_Cu_site_A": 0.35}, "antisites": ["Al on Cu, 4.2 Å from the empty site", "Cu on Al, 2.5 Å from the empty site"], "element_of_the_empty_site": "Cu", "emptiest_Cu_site_before_it_was_emptied": {"height_A": 0.71, "neighbours_A": {"Cu": [2.38, 2.42, 2.47], "Al": [2.54, 2.55, 2.56, 2.57, 2.64, 2.67, 2.78]}, "next_atom_beyond_those_A": 3.09, "Voronoi_volume_A3": 12.7}, "nearest_atom_to_that_site_now_A": 0.19, "Ge_to_that_A": 4.61, "host_atoms_well_off_their_sites": 2, "over_the_lowest_form_eV": {"r²SCAN": 0.57}}], "main_hops": [{"hop": 1, "between_forms": ["D", "E"], "atoms_that_move_A": [["Ge", 2.56], ["Al", 2.5]], "Ge_at_the_top": {"height_A": 0.74, "neighbours_A": {"Cu": [2.36, 2.49, 2.78], "Al": [2.56, 2.71, 2.75, 2.79, 2.87, 2.94]}, "next_atom_beyond_those_A": 3.39, "Voronoi_volume_A3": 16.1, "Bader_charge_e": -0.89}, "top_over_its_two_ends_eV": {"r²SCAN": [0.71, 0.49]}, "top_over_the_lowest_form_eV": {"r²SCAN": 0.95}}, {"hop": 2, "between_forms": ["one that isn't listed", "one that isn't listed"], "atoms_that_move_A": [["Al", 2.82]], "Al_at_the_top": {"height_A": 0.81, "neighbours_A": {"Ge": [2.44], "Al": [2.5, 2.63, 2.66, 2.85], "Cu": [2.64, 2.68, 2.88]}, "next_atom_beyond_those_A": 3.31, "Voronoi_volume_A3": 17.3}, "top_over_the_lowest_form_eV": {"r²SCAN": 1.32}}, {"hop": 3, "between_forms": ["F", "E"], "atoms_that_move_A": [["Al", 2.62], ["Cu", 2.49]], "Al_at_the_top": {"height_A": 0.91, "neighbours_A": {"Cu": [2.36, 2.78, 2.82, 2.92], "Al": [2.51, 2.58, 2.69, 2.71]}, "next_atom_beyond_those_A": 3.38, "Voronoi_volume_A3": 17.2}, "top_over_its_two_ends_eV": {"r²SCAN": [0.79, 0.91]}, "top_over_the_lowest_form_eV": {"r²SCAN": 1.37}}, {"hop": 4, "between_forms": ["A", "one that isn't listed"], "atoms_that_move_A": [["Cu", 2.23], ["Al", 2.16]], "Cu_at_the_top": {"height_A": 1.09, "neighbours_A": {"Cu": [2.37], "Al": [2.39, 2.45, 2.47, 2.52, 2.58]}, "next_atom_beyond_those_A": 3.1, "Voronoi_volume_A3": 15.5}, "top_over_the_lowest_form_eV": {"r²SCAN": 1.38}}], "lowest_route_along_[01-1]": {"hops_in_a_repeat": 16, "repeat_A": {"[01-1]": 0.84, "normal to [01-1]": 4.8}, "highest_hop": 4, "migration_barrier_eV": {"r²SCAN": 1.38, "PBEsol": 1.37, "RPBE": 1.14}}, "lowest_route_along_the_normal_to_[01-1]": {"hops_in_a_repeat": 16, "repeat_A": {"[01-1]": 0.84, "normal to [01-1]": 4.8}, "highest_hop": 4, "migration_barrier_eV": {"r²SCAN": 1.38, "PBEsol": 1.37, "RPBE": 1.14}}}], "result": {"in the perfect crystal": {"migration_barrier_eV": {"r²SCAN": 1.21, "PBEsol": 1.13, "RPBE": 1.0}}, "along [01-1]": {"migration_barrier_eV": {"r²SCAN": 1.38, "PBEsol": 1.37, "RPBE": 1.14}}, "along the normal to [01-1]": {"migration_barrier_eV": {"r²SCAN": 1.38, "PBEsol": 1.37, "RPBE": 1.14}}, "segregation_energy_eV_negative_if_bound": {"r²SCAN": -0.58, "PBEsol": -0.57, "RPBE": -0.51}, "easiest_top_over_the_lowest_state_in_the_perfect_crystal_eV": {"r²SCAN": 0.8, "PBEsol": 0.8, "RPBE": 0.63}, "easiest_direction_less_the_perfect_crystal_eV": {"r²SCAN": 0.17, "PBEsol": 0.24, "RPBE": 0.14}, "agreement": "The methods agree on the sign. In r²SCAN, PBEsol and RPBE the migration barrier is higher along the boundary. They span 0.10 eV, or 42% of the largest.", "with_the_segregation_energy_counted": {"about": "That difference plus the segregation energy is the change in the activation energy of the flux that this defect carries, while it's dilute and in equilibrium with the perfect crystal. A strongly bound one soon fills its sites, and then gains less. Another defect may carry more.", "easiest_direction_less_the_perfect_crystal_eV": {"r²SCAN": -0.41, "PBEsol": -0.33, "RPBE": -0.37}, "agreement": "The methods agree on the sign. In r²SCAN, PBEsol and RPBE that flux has a lower activation energy along the boundary. They span 0.08 eV, or 20% of the largest."}, "log10_rates": {"about": "The common logarithm of (kT/h) exp(−E/kT), per second, with that migration barrier as E. The prefactor is assumed, and entropies and correlation are left out, so it may be off by a few powers of ten. It's for a defect that is already there.", "at_100_C": {"easiest direction": {"r²SCAN": -5.7, "PBEsol": -5.6, "RPBE": -2.5, "spread": 3.2}, "perfect crystal": {"r²SCAN": -3.5, "PBEsol": -2.4, "RPBE": -0.6, "spread": 2.9}}, "at_400_C": {"easiest direction": {"r²SCAN": 2.8, "PBEsol": 2.9, "RPBE": 4.6, "spread": 1.8}, "perfect crystal": {"r²SCAN": 4.1, "PBEsol": 4.7, "RPBE": 5.7, "spread": 1.6}}}}, "structures": {"of": "Ge in place of Cu, with one Cu vacancy, at the boundary, relaxed in r²SCAN", "cell_A": [[6.8402, -4.8015, 0.0], [1.689, 9.603, 0.0], [0.0, 0.0, 28.1067]], "boundary_at_z_A": 14.05, "symbols": "Al Al Al Al Al Al Al Al Al Al Al Al Al Al Al Al Cu Cu Cu Cu Cu Cu Cu Cu Al Al Al Al Al Al Al Al Al Al Al Al Al Al Al Al Al Al Al Al Al Al Al Al Al Al Al Al Al Al Al Al Al Al Al Al Al Al Al Al Al Al Al Al Al Al Al Al Al Al Al Al Al Al Al Al Al Al Al Al Al Al Al Al Al Al Al Al Al Al Al Al Al Al Al Al Al Al Al Al Cu Cu Cu Cu Cu Cu Cu Cu Cu Cu Cu Cu Cu Cu Cu Cu Cu Cu Cu Cu Cu Cu Cu Cu Cu Cu Cu Cu Cu Cu Cu Cu Cu Cu Cu Cu Cu Cu Ge", "lowest_form_A": [[5.3, 4.05, 1.02], [6.82, 1.18, 1.32], [2.38, 4.43, 1.5], [3.8, 1.88, 1.7], [5.43, 0.67, 26.75], [0.71, 0.08, 27.03], [3.82, 3.08, 27.09], [7.02, 2.82, 27.39], [6.14, 8.85, 1.02], [7.67, 5.98, 1.32], [3.22, 9.23, 1.5], [4.64, 6.68, 1.7], [6.27, 5.47, 26.75], [1.55, 4.88, 27.03], [4.67, 7.88, 27.09], [7.87, 7.62, 27.39], [1.46, 2.08, 0.71], [7.63, 3.55, 1.82], [1.59, 2.34, 26.37], [3.09, 0.71, 27.65], [2.31, 6.88, 0.71], [8.48, 8.35, 1.82], [2.43, 7.14, 26.37], [3.93, 5.51, 27.65], [1.46, 2.06, 3.27], [3.85, 4.23, 3.68], [6.16, 2.61, 3.71], [8.48, 4.71, 4.01], [5.3, 0.23, 5.62], [7.65, 2.37, 5.93], [2.32, 0.75, 6.06], [4.66, 2.91, 6.35], [2.32, 3.17, 7.96], [3.81, 0.52, 8.28], [6.99, 3.69, 8.37], [0.83, 1.04, 8.68], [6.16, 1.34, 10.28], [0.82, 3.45, 10.54], [3.17, 1.83, 10.7], [5.5, 4.01, 11.08], [3.15, 4.18, 12.74], [7.86, 4.84, 12.94], [4.69, 1.71, 12.93], [1.54, 2.05, 13.33], [3.26, 0.78, 15.07], [1.65, 3.74, 15.41], [6.04, 0.24, 15.59], [4.68, 2.96, 15.8], [7.08, 2.79, 17.48], [4.65, 0.59, 17.77], [2.35, 2.22, 17.74], [0.07, 0.11, 18.05], [3.21, 4.59, 19.66], [0.89, 2.45, 19.98], [6.22, 4.06, 20.11], [3.86, 1.9, 20.42], [6.24, 1.66, 22.04], [4.74, 4.3, 22.35], [1.56, 1.12, 22.4], [7.74, 3.8, 22.76], [2.4, 3.5, 24.33], [7.73, 1.41, 24.61], [5.36, 3.01, 24.81], [3.06, 0.8, 25.09], [2.3, 6.86, 3.27], [4.7, 9.03, 3.68], [7.0, 7.41, 3.71], [9.33, 9.52, 4.01], [6.15, 5.03, 5.61], [8.49, 7.17, 5.94], [3.16, 5.55, 6.06], [5.5, 7.71, 6.35], [3.14, 7.96, 7.96], [4.65, 5.31, 8.28], [7.83, 8.5, 8.34], [1.66, 5.83, 8.7], [6.99, 6.12, 10.28], [1.67, 8.23, 10.57], [4.06, 6.62, 10.74], [6.35, 8.86, 11.0], [4.02, 9.1, 12.64], [8.72, 9.53, 13.02], [5.59, 6.51, 13.05], [2.6, 6.87, 13.17], [4.01, 5.57, 15.07], [2.67, 8.42, 15.28], [7.01, 5.17, 15.53], [5.58, 7.72, 15.75], [7.94, 7.54, 17.32], [5.52, 5.37, 17.71], [3.18, 6.98, 17.71], [0.9, 4.93, 18.06], [4.07, 9.38, 19.66], [1.74, 7.23, 20.01], [7.06, 8.85, 20.12], [4.72, 6.7, 20.4], [7.08, 6.46, 22.01], [5.58, 9.11, 22.36], [2.4, 5.92, 22.42], [8.57, 8.6, 22.76], [3.25, 8.3, 24.32], [8.58, 6.21, 24.61], [6.21, 7.8, 24.81], [3.91, 5.6, 25.09], [5.33, 0.29, 3.06], [3.81, 1.76, 4.24], [2.3, 3.22, 5.4], [8.49, 4.7, 6.56], [6.16, 1.37, 7.73], [4.66, 2.86, 8.91], [3.18, 4.3, 10.13], [0.82, 0.98, 11.22], [7.02, 2.48, 12.39], [5.55, 4.04, 13.69], [0.91, 1.25, 15.85], [3.16, 4.57, 17.11], [4.7, 3.06, 18.3], [6.21, 1.58, 19.5], [0.05, 0.12, 20.61], [2.39, 3.44, 21.8], [3.9, 1.97, 22.97], [5.39, 0.53, 24.17], [7.75, 3.89, 25.31], [6.17, 5.1, 3.06], [4.65, 6.56, 4.24], [3.14, 8.02, 5.41], [9.34, 9.5, 6.56], [7.0, 6.17, 7.74], [5.49, 7.64, 8.91], [4.0, 9.1, 10.09], [1.65, 5.74, 11.25], [7.81, 7.32, 12.29], [6.31, 8.91, 13.59], [7.92, 7.49, 14.74], [4.04, 9.3, 17.1], [5.57, 7.84, 18.28], [7.08, 6.39, 19.46], [0.88, 4.91, 20.63], [3.24, 8.25, 21.79], [4.74, 6.77, 22.95], [6.24, 5.33, 24.16], [8.59, 8.69, 25.31], [7.23, 2.42, 14.87]], "top_of_the_easiest_route_A": [[5.3, 4.05, 1.02], [6.82, 1.18, 1.32], [2.38, 4.43, 1.5], [3.8, 1.88, 1.7], [5.43, 0.67, 26.75], [0.71, 0.08, 27.03], [3.82, 3.08, 27.09], [7.02, 2.82, 27.39], [6.14, 8.85, 1.02], [7.67, 5.98, 1.32], [3.22, 9.23, 1.5], [4.64, 6.68, 1.7], [6.27, 5.47, 26.75], [1.55, 4.88, 27.03], [4.67, 7.88, 27.09], [7.87, 7.62, 27.39], [1.46, 2.08, 0.71], [7.63, 3.55, 1.82], [1.59, 2.34, 26.37], [3.09, 0.71, 27.65], [2.31, 6.88, 0.71], [8.48, 8.35, 1.82], [2.43, 7.14, 26.37], [3.93, 5.51, 27.65], [1.47, 2.06, 3.27], [3.86, 4.24, 3.67], [6.17, 2.61, 3.71], [8.49, 4.72, 4.01], [5.32, 0.24, 5.62], [7.66, 2.39, 5.94], [2.33, 0.76, 6.06], [4.68, 2.92, 6.34], [2.33, 3.19, 7.96], [3.84, 0.54, 8.28], [7.02, 3.71, 8.37], [0.84, 1.06, 8.7], [6.18, 1.36, 10.28], [0.84, 3.48, 10.58], [3.19, 1.86, 10.69], [5.54, 4.04, 11.02], [3.2, 4.22, 12.63], [7.98, 4.86, 13.05], [4.67, 1.71, 12.95], [1.66, 2.13, 13.34], [3.16, 0.73, 15.05], [1.67, 5.57, 15.58], [5.82, 0.34, 15.6], [4.53, 2.91, 15.79], [7.03, 2.71, 17.46], [4.54, 0.61, 17.84], [2.21, 2.27, 17.5], [0.01, 0.05, 18.05], [3.2, 4.61, 19.68], [0.91, 2.42, 19.9], [6.2, 4.04, 20.13], [3.84, 1.87, 20.43], [6.22, 1.64, 22.04], [4.72, 4.29, 22.36], [1.54, 1.11, 22.4], [7.72, 3.78, 22.76], [2.4, 3.5, 24.32], [7.73, 1.4, 24.61], [5.36, 3.0, 24.81], [3.06, 0.8, 25.09], [2.31, 6.86, 3.27], [4.7, 9.04, 3.68], [7.01, 7.42, 3.71], [9.34, 9.52, 4.0], [6.16, 5.04, 5.62], [8.51, 7.19, 5.94], [3.18, 5.56, 6.06], [5.52, 7.72, 6.35], [3.17, 7.99, 7.97], [4.68, 5.34, 8.28], [7.87, 8.52, 8.36], [1.68, 5.86, 8.69], [7.03, 6.17, 10.3], [1.69, 8.3, 10.59], [4.06, 6.66, 10.7], [6.4, 8.87, 11.04], [4.09, 9.15, 12.62], [8.78, 9.6, 13.05], [5.62, 6.55, 12.97], [2.67, 6.89, 13.17], [4.23, 5.59, 15.1], [2.6, 8.32, 15.35], [6.97, 5.15, 15.57], [5.58, 7.78, 15.74], [7.85, 7.45, 17.26], [5.5, 5.36, 17.76], [3.16, 6.98, 17.76], [0.82, 4.82, 18.09], [4.04, 9.36, 19.66], [1.71, 7.22, 20.02], [7.06, 8.82, 20.12], [4.72, 6.7, 20.42], [7.07, 6.45, 22.01], [5.57, 9.09, 22.35], [2.39, 5.9, 22.41], [8.56, 8.58, 22.77], [3.24, 8.29, 24.32], [8.57, 6.21, 24.61], [6.2, 7.8, 24.81], [3.9, 5.6, 25.09], [5.33, 0.3, 3.06], [3.82, 1.76, 4.24], [2.32, 3.23, 5.4], [8.51, 4.72, 6.57], [6.18, 1.39, 7.73], [4.68, 2.87, 8.9], [3.19, 4.34, 10.09], [0.84, 1.02, 11.25], [7.03, 2.54, 12.38], [5.5, 4.11, 13.6], [0.75, 1.13, 15.71], [3.18, 4.56, 17.11], [4.66, 3.05, 18.32], [6.18, 1.57, 19.5], [0.03, 0.1, 20.62], [2.37, 3.42, 21.78], [3.88, 1.96, 22.96], [5.38, 0.52, 24.17], [7.74, 3.89, 25.31], [6.18, 5.1, 3.06], [4.66, 6.57, 4.24], [3.16, 8.03, 5.41], [9.36, 9.52, 6.55], [7.02, 6.19, 7.75], [5.53, 7.68, 8.91], [4.03, 9.14, 10.09], [1.68, 5.8, 11.25], [7.88, 7.35, 12.41], [6.39, 8.89, 13.63], [9.11, 8.23, 15.14], [3.98, 9.31, 17.11], [5.54, 7.84, 18.28], [7.06, 6.38, 19.45], [0.86, 4.89, 20.64], [3.22, 8.24, 21.79], [4.73, 6.76, 22.96], [6.23, 5.33, 24.17], [8.59, 8.69, 25.31], [6.97, 2.6, 14.82]]}, "notes_on_the_results": {"doubts": ["For Ge in place of Cu, with one Cu vacancy, at the boundary: its route along [01-1] passes a form with an atom on another element's site, and such routes weren't sought systematically.", "For Ge in place of Cu, with one Cu vacancy, at the boundary: its route along the normal to [01-1] passes a form with an atom on another element's site, and such routes weren't sought systematically.", "For Ge in place of Cu, with one Cu vacancy, in the perfect crystal: its route in any direction passes a form with an atom on another element's site, and such routes weren't sought systematically."]}, "run_times": ["search for forms and paths on the learned potential PET-MAD, 4 runs (143 atoms): 35 to 5,288 s each on 16 vCPUs (AMD EPYC, AMD EPYC 9755).", "r²SCAN relaxations of forms, paths and saddles in the DFT code, 21 runs (143 atoms): 15 to 124 s each on one H100.", "force constants on the learned potential PET-MAD, from which DFT's optimiser starts, 16 runs (143 atoms): 38 to 310 s each on 8 vCPUs (AMD EPYC, AMD EPYC 9755, Intel Xeon).", "search for forms and paths on the learned potential PET-MAD, 19 runs (95 to 143 atoms): 2 to 1,526 s each on 8 vCPUs (AMD EPYC, AMD EPYC 9755, Intel Xeon).", "r²SCAN single point, with a search for lower electronic states, in the DFT code, 10 runs (143 atoms): 32 to 36 s each on one H100.", "PBEsol stresses of the perfect crystal, for its lattice, in the DFT code (6 atoms): 51 s on 16 vCPUs (AMD EPYC).", "PBEsol single point, with a search for lower electronic states, in the DFT code, 4 runs (143 atoms): 17 to 22 s each on one H100.", "RPBE stresses of the perfect crystal, for its lattice, in the DFT code (6 atoms): 49 s on 16 vCPUs (AMD EPYC).", "RPBE single point, with a search for lower electronic states, in the DFT code, 4 runs (143 atoms): 18 to 20 s each on one H100.", "r²SCAN single point, with a search for lower electronic states, in the DFT code (144 atoms): 30 s on one H200.", "PBEsol single point, with a search for lower electronic states, in the DFT code (144 atoms): 15 s on one H200.", "RPBE single point, with a search for lower electronic states, in the DFT code (144 atoms): 20 s on one H200.", "r²SCAN relaxations of forms, paths and saddles in the DFT code, 7 runs (95 atoms): 216 to 520 s each on 8 vCPUs (AMD EPYC 9755).", "r²SCAN single point, with a search for lower electronic states, in the DFT code, 7 runs (95 to 96 atoms): 247 to 538 s each on 8 vCPUs (AMD EPYC, AMD EPYC 9755).", "PBEsol single point, with a search for lower electronic states, in the DFT code, 3 runs (95 to 96 atoms): 120 to 181 s each on 8 vCPUs (AMD EPYC, AMD EPYC 9755).", "RPBE single point, with a search for lower electronic states, in the DFT code, 3 runs (95 to 96 atoms): 129 to 193 s each on 8 vCPUs (AMD EPYC, AMD EPYC 9755)."]}